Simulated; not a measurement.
{"formula": "HgCd4Se5", "space_group": "R3m", "property": "second-order optical susceptibility", "method": {"name": "r²SCAN perturbation theory to third order, for the electrons at low frequency with the ions held, on the structure from r²SCAN+rVV10", "program": "The DFT code, with our own scripts for the figures over directions", "known_error": "The error of these figures isn't known, since our tests against measurement counted no such run."}, "notes": ["The response has local fields but no excitons, and keeps r²SCAN's own gap, which is about 0.5 eV on its k-mesh, though a mesh can miss the band edges.", "The values leave out spin–orbit coupling."], "caution": "Some of these results are doubtful; see the notes after them.", "structure": {"cell": {"a": 4.322, "c": 52.879}, "sites": [["Hg", "3a", 0, 0, 0], ["Cd", "3a", 0, 0, 0.1997], ["Cd", "3a", 0, 0, 0.4], ["Cd", "3a", 0, 0, 0.5995], ["Cd", "3a", 0, 0, 0.7999], ["Se", "3a", 0, 0, 0.0503], ["Se", "3a", 0, 0, 0.2497], ["Se", "3a", 0, 0, 0.45], ["Se", "3a", 0, 0, 0.6494], ["Se", "3a", 0, 0, 0.8499]], "relaxed_in": "r²SCAN+rVV10", "starting_structure": "a calculated one from the Alexandria database"}, "values": {"powder_d_pm_per_V": null, "largest_d_with_pump_and_harmonic_polarised_alike_pm_per_V": null}, "ground_state": {"method": "r²SCAN+rVV10", "program": "dft", "energy_above_hull_meV_per_atom": 7, "magnetic_order": "none"}, "notes_on_the_results": {"notes": ["This run failed a check, so its figures are only in these notes, as calculated, and aren't given as values. In r²SCAN+rVV10 the least direct gap is only 0.48 eV, under our limit of 0.7 eV, below which a response of third order depends strongly on the gap, and may not be converged.", "d = χ⁽²⁾/2 in pm/V, with x along a and z along c: d₂₂ = −77.7, d₃₃ = +73.0, d₃₁ = −35.1, and symmetry gives the rest.", "Kurtz and Perry's root mean square over orientations, as for a powder, is 66.2 pm/V. With the pump and its harmonic polarised alike, d reaches 94.3 pm/V, at θ = 74° from z and φ = −30° from x.", "The electrons' refractive index at low frequency is 2.810 for light polarised across c and 2.725 along it. Miller's ratio, the powder's d over the cube of the mean susceptibility of 6.74, is 0.216 pm/V. The run bounds its own numerical error at 0.01 pm/V in an entry of d.", "The remaining notes are on the crystal's structure and ground state.", "In r²SCAN+rVV10, a gap as narrow as this crystal's is often half the real one, or less."]}, "run_times": {"this_property": ["r²SCAN DFPT Raman tensors and χ⁽²⁾ with their ground state (10 atoms, 49 k-points, 392-point k-mesh for the density and further k-points of its own for the field's response): 29 min on 16 vCPUs (AMD EPYC)."]}}